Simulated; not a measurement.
{"material": "amorphous SiO₂/largely crystalline HfO₂ with an oxide layer of 75% Cs and 25% Pb", "family": "dipole layers between amorphous silica and largely crystalline hafnia", "design": {"dopant": "Cs", "codopant": "Pb", "share": 25}, "added_cations_1e14_per_cm2": {"Cs": 5.44, "Pb": 1.81}, "method": "Learned potentials made this structure. NEP89 quenched the two films, and PET-MAD relaxed them, and then, with every mass set to 25 u, melted the middle of the stack at 5000 K, held it at 3200 K for 4.5 ps, cooled it to 1400 K in 9 ps and then to 100 K, and relaxed it. r²SCAN at 500 eV (PAW, Γ point, dipole correction) then relaxed it for up to 12 steps, towards 0.12 eV/Å. Atoms tagged 0 stayed where the potentials put them, and those tagged 2 moved as one body. The undoped stacks' and crystalline oxides' values were calculated beforehand in the DFT code, with the same PAW files. A threshold shift is the vacuum step of a blank, which is the same stack with a layer of HfO₂, less this stack's.", "check_against_measurements": "This method missed its check: for six elements, differences between mean shifts were 0.32 V off, where 0.25 was allowed and predicting no change gives 0.44. That supports a large change's direction, and not its size. The other quantities are unchecked. No measured shift was compared for Cs. No measured shift was compared for Pb.", "limits": "There is no silicon channel, gate metal or fixed charge, and the layer was put at the interface by hand. The potentials have no explicit long-range electrostatics. PET-MAD's energies favour large dipoles more than r²SCAN's do, so it probably exaggerates differences between layers. The slab's free faces can set its gap. The melt's height is fixed by an assumed volume for each oxide, which the added thickness mostly repeats.", "note": "This is one small glass. Its step scatters from glass to glass by 0.6 to 1.2 V, depending on the layer, so only the mean of many is a prediction. A state's shares are as the DFT code divides it among the atoms, and another division would give other shares.", "zero_of_the_shifts": "The blank only adds HfO₂ to HfO₂, which should shift nothing, yet its vacuum step lies 0.26 ± 0.05 V from that of the stack with no layer, for an unknown cause. So the zero of these shifts is unsure by about that much, and those from the blank were mostly more negative than the measured ones.", "threshold_shift_of_all_cells_V": {"mean": -2.036, "standard_error": 0.105, "cells": 127, "mean_from_the_stack_with_no_layer": -1.767}, "r2SCAN": {"vacuum_step_hafnia_less_silica_eV": -0.796, "slab_gap_eV": 4.107, "highest_filled_state_shares": {"Si": 0.04, "O": 0.89, "Hf": 0.01, "Cs": 0.02, "Pb": 0.03}, "lowest_empty_state_shares": {"Si": 0.01, "O": 0.39, "Hf": 0.4, "Cs": 0.03, "Pb": 0.18}, "threshold_shift_V": -1.225, "largest_force_left_eV_per_angstrom": 0.109, "dopants": {"Cs": {"effective_coordination_number": 4.86, "oxygen_bond_angstrom": 3.042, "share_of_its_oxygens_on_Si": 0.48, "share_of_its_oxygens_on_Hf": 0.52}, "Pb": {"effective_coordination_number": 3.41, "oxygen_bond_angstrom": 2.32, "share_of_its_oxygens_on_Si": 0.29, "share_of_its_oxygens_on_Hf": 0.71}}, "Si_O_Si_bridges": 46, "oxygens_on_one_Si": 4, "O_O_bonds": 0}, "structure_from_the_learned_potentials": {"cell_angstrom": [10.5, 10.5, 30.0], "elements": "Si O O Si O O Si O O O O O O O O O O O Si Si O Si O O O O Si Si O O Si O O Si Si O Si O Si Si O O O O Si Si O O O O O O O Si Si O O O Si Si Si O O Si O O O Si O O O Si O Hf Hf O Hf O O O Hf O O Hf O O O O O O Hf Hf Hf O O O O Hf O Hf Hf O O Hf Hf O O Hf O Hf Hf O Hf O Hf O Hf O O O O O Hf O O Hf O O O Hf O O O O O O O O O O O Hf O Hf Cs O Cs Pb O Cs Cs Cs Pb Cs O O O", "tags": "1101100101110010011011110110010001000101000001111001001000110110100010101112221221122122211212112222111212211222211211112211221211212112212211121111111111111", "positions_angstrom": [[3.29, 9.617, 10.903], [3.368, 6.826, 9.556], [6.627, 9.704, 5.279], [9.754, 1.964, 11.98], [7.371, 6.394, 12.131], [6.718, 4.893, 7.473], [4.509, 2.993, 8.186], [5.897, 2.874, 9.003], [7.6, 8.615, 7.57], [0.664, 1.202, 12.442], [5.1, 5.85, 11.143], [7.418, 9.714, 10.033], [5.556, 5.339, 5.135], [1.045, 4.351, 5.796], [5.778, 7.775, 9.461], [8.348, 3.036, 8.136], [1.243, 9.675, 5.41], [7.291, 4.644, 10.155], [0.844, 6.086, 10.97], [0.204, 8.68, 6.186], [4.056, 8.32, 11.54], [8.757, 9.842, 10.957], [1.997, 9.37, 10.003], [0.608, 7.271, 9.864], [4.457, 6.346, 7.255], [8.692, 0.699, 11.777], [4.641, 7.216, 10.465], [7.862, 9.688, 6.355], [9.864, 2.401, 6.099], [1.049, 4.708, 10.165], [4.021, 10.445, 8.295], [7.293, 3.114, 5.688], [2.915, 6.08, 5.162], [0.895, 3.152, 9.778], [3.371, 5.82, 8.318], [4.822, 3.277, 6.606], [7.117, 3.914, 8.716], [2.105, 2.3, 10.502], [1.555, 5.878, 6.052], [6.51, 5.098, 11.572], [3.652, 4.265, 8.735], [3.831, 10.454, 5.175], [1.917, 5.953, 7.633], [3.85, 1.557, 8.385], [6.113, 4.17, 6.134], [2.164, 1.684, 12.029], [8.31, 7.295, 9.759], [9.857, 6.102, 11.688], [3.036, 0.247, 12.019], [1.891, 1.73, 6.028], [5.171, 9.845, 7.314], [2.839, 2.664, 13.08], [8.015, 0.734, 6.844], [0.844, 2.901, 6.532], [8.607, 7.051, 11.349], [9.223, 9.119, 5.678], [2.683, 10.059, 7.46], [0.941, 3.118, 8.146], [0.628, 8.789, 9.366], [7.24, 8.359, 9.125], [2.395, 0.167, 5.973], [1.911, 6.291, 12.122], [8.838, 8.555, 11.982], [8.362, 2.306, 6.665], [4.384, 10.081, 9.803], [4.749, 7.971, 5.256], [0.517, 7.113, 5.794], [4.431, 6.442, 5.641], [10.041, 9.784, 10.016], [0.293, 8.938, 7.793], [10.049, 2.546, 10.453], [5.069, 9.499, 5.714], [10.261, 0.381, 21.26], [3.791, 0.227, 19.22], [0.838, 9.283, 20.564], [3.685, 9.16, 23.045], [4.802, 7.411, 23.334], [6.167, 0.408, 24.806], [2.167, 3.624, 20.593], [3.683, 5.665, 23.046], [4.8, 0.41, 23.331], [5.316, 9.146, 19.104], [7.445, 3.686, 20.356], [7.466, 9.154, 24.435], [3.685, 2.162, 23.044], [0.225, 7.36, 21.113], [8.935, 5.657, 23.046], [6.211, 2.154, 22.848], [8.61, 0.404, 24.857], [0.073, 5.389, 18.96], [9.564, 7.225, 18.296], [2.217, 9.158, 24.439], [1.023, 5.492, 20.749], [3.361, 3.912, 24.858], [0.514, 7.017, 16.967], [5.045, 3.97, 21.249], [8.61, 3.903, 24.856], [4.8, 3.913, 23.332], [8.615, 7.406, 24.863], [7.462, 2.153, 24.432], [9.02, 3.978, 19.081], [5.303, 5.649, 19.173], [8.258, 3.86, 17.295], [2.214, 2.16, 24.434], [2.178, 5.909, 17.021], [0.918, 3.911, 24.808], [8.936, 9.154, 23.045], [4.062, 7.465, 19.34], [3.647, 7.176, 17.383], [10.054, 7.406, 23.337], [10.05, 3.905, 23.332], [0.965, 9.149, 22.855], [7.465, 5.655, 24.435], [2.706, 8.85, 19.838], [6.483, 9.285, 20.779], [3.366, 7.413, 24.865], [0.73, 2.114, 20.662], [5.068, 7.365, 21.182], [4.722, 2.194, 19.305], [4.954, 0.353, 21.233], [6.213, 9.152, 22.851], [6.173, 7.406, 24.808], [3.8, 4.081, 19.532], [2.937, 4.187, 17.754], [6.168, 3.909, 24.806], [2.214, 5.661, 24.438], [2.739, 6.001, 19.845], [0.961, 2.154, 22.85], [10.167, 3.957, 21.204], [6.184, 2.121, 20.755], [6.212, 5.656, 22.85], [10.162, 8.989, 19.014], [0.963, 5.654, 22.852], [1.992, 0.728, 19.993], [8.043, 5.874, 19.133], [3.36, 0.412, 24.856], [8.934, 2.153, 23.042], [2.205, 5.483, 15.171], [0.923, 7.405, 24.813], [0.919, 0.41, 24.807], [7.343, 0.536, 20.271], [6.643, 5.834, 20.711], [8.153, 7.489, 16.974], [10.05, 0.405, 23.333], [5.19, 9.024, 15.827], [6.16, 4.073, 12.683], [8.465, 0.428, 17.603], [6.815, 5.613, 17.13], [7.575, 7.646, 20.803], [5.907, 1.469, 12.115], [9.297, 5.028, 14.567], [0.825, 8.253, 14.101], [3.412, 4.921, 13.284], [1.861, 2.114, 16.044], [10.181, 2.344, 19.011], [9.186, 2.928, 13.042], [3.59, 0.241, 17.372]]}, "structure_after_r2SCAN": {"cell_angstrom": [10.5, 10.5, 30.0], "elements": "Si O O Si O O Si O O O O O O O O O O O Si Si O Si O O O O Si Si O O Si O O Si Si O Si O Si Si O O O O Si Si O O O O O O O Si Si O O O Si Si Si O O Si O O O Si O O O Si O Hf Hf O Hf O O O Hf O O Hf O O O O O O Hf Hf Hf O O O O Hf O Hf Hf O O Hf Hf O O Hf O Hf Hf O Hf O Hf O Hf O O O O O Hf O O Hf O O O Hf O O O O O O O O O O O Hf O Hf Cs O Cs Pb O Cs Cs Cs Pb Cs O O O", "tags": "1101100101110010011011110110010001000101000001111001001000110110100010101112221221122122211212112222111212211222211211112211221211212112212211121111111111111", "positions_angstrom": [[3.342, 9.609, 10.89], [3.378, 6.823, 9.558], [6.627, 9.704, 5.279], [9.839, 1.9, 12.022], [7.335, 6.478, 12.03], [6.718, 4.893, 7.473], [4.509, 2.993, 8.186], [5.895, 2.884, 9.006], [7.6, 8.615, 7.57], [0.739, 1.049, 12.32], [5.068, 5.79, 11.168], [7.421, 9.714, 10.019], [5.556, 5.339, 5.135], [1.045, 4.351, 5.796], [5.806, 7.72, 9.494], [8.348, 3.036, 8.136], [1.243, 9.675, 5.41], [7.307, 4.684, 10.122], [0.844, 6.1, 10.956], [0.204, 8.68, 6.186], [4.086, 8.308, 11.544], [8.769, 9.866, 10.92], [2.019, 9.392, 10.02], [0.616, 7.304, 9.872], [4.457, 6.346, 7.255], [8.7, 0.722, 11.747], [4.648, 7.171, 10.488], [7.862, 9.688, 6.355], [9.864, 2.401, 6.099], [1.096, 4.73, 10.146], [4.021, 10.445, 8.295], [7.293, 3.114, 5.688], [2.915, 6.08, 5.162], [0.912, 3.17, 9.782], [3.371, 5.82, 8.318], [4.822, 3.277, 6.606], [7.117, 3.914, 8.716], [2.126, 2.284, 10.443], [1.555, 5.878, 6.052], [6.528, 5.117, 11.538], [3.652, 4.265, 8.735], [3.831, 10.454, 5.175], [1.917, 5.953, 7.633], [3.85, 1.557, 8.385], [6.113, 4.17, 6.134], [2.206, 1.664, 11.962], [8.36, 7.316, 9.702], [9.836, 6.071, 11.628], [3.154, 0.281, 11.979], [1.891, 1.73, 6.028], [5.171, 9.845, 7.314], [2.779, 2.695, 13.017], [8.015, 0.734, 6.844], [0.844, 2.901, 6.532], [8.626, 7.072, 11.291], [9.223, 9.119, 5.678], [2.683, 10.059, 7.46], [0.941, 3.118, 8.146], [0.647, 8.818, 9.367], [7.241, 8.352, 9.121], [2.395, 0.167, 5.973], [1.911, 6.345, 12.1], [8.879, 8.57, 11.933], [8.362, 2.306, 6.665], [4.426, 10.048, 9.779], [4.749, 7.971, 5.256], [0.517, 7.113, 5.794], [4.431, 6.442, 5.641], [10.06, 9.836, 9.985], [0.293, 8.938, 7.793], [10.082, 2.62, 10.544], [5.069, 9.499, 5.714], [9.597, 0.271, 20.722], [3.107, 0.077, 18.653], [0.177, 9.183, 20.021], [3.012, 9.026, 22.492], [4.129, 7.278, 22.781], [5.494, 0.275, 24.253], [1.511, 3.499, 20.081], [3.01, 5.531, 22.492], [4.127, 0.277, 22.778], [4.631, 9.004, 18.532], [6.776, 3.523, 19.85], [6.793, 9.02, 23.882], [3.012, 2.029, 22.49], [-0.465, 7.214, 20.487], [8.262, 5.524, 22.493], [5.538, 2.021, 22.295], [7.937, 0.271, 24.303], [-0.521, 5.211, 18.351], [8.865, 7.158, 17.92], [1.544, 9.025, 23.885], [0.358, 5.341, 20.194], [2.688, 3.779, 24.305], [-0.199, 7.015, 16.565], [4.382, 3.838, 20.703], [7.937, 3.769, 24.302], [4.127, 3.78, 22.778], [7.942, 7.273, 24.309], [6.789, 2.02, 23.879], [8.354, 3.824, 18.582], [4.656, 5.503, 18.618], [7.502, 3.673, 16.844], [1.541, 2.027, 23.88], [1.37, 5.747, 16.742], [0.245, 3.777, 24.254], [8.264, 9.02, 22.492], [3.393, 7.332, 18.787], [2.905, 7.002, 16.854], [9.381, 7.272, 22.784], [9.377, 3.772, 22.779], [0.292, 9.016, 22.301], [6.792, 5.521, 23.882], [2.046, 8.708, 19.309], [5.799, 9.154, 20.214], [2.693, 7.279, 24.311], [0.077, 1.976, 20.114], [4.39, 7.22, 20.626], [4.045, 2.041, 18.759], [4.28, 0.211, 20.68], [5.54, 9.019, 22.297], [5.5, 7.273, 24.255], [3.142, 3.922, 18.997], [2.248, 3.978, 17.262], [5.495, 3.775, 24.253], [1.541, 5.528, 23.884], [2.049, 5.862, 19.239], [0.288, 2.021, 22.297], [9.491, 3.83, 20.642], [5.508, 1.968, 20.205], [5.539, 5.522, 22.296], [9.466, 8.971, 18.506], [0.29, 5.521, 22.299], [1.307, 0.582, 19.426], [7.436, 5.706, 18.687], [2.688, 0.278, 24.303], [8.261, 2.02, 22.489], [1.396, 5.287, 14.878], [0.25, 7.272, 24.26], [0.246, 0.277, 24.254], [6.661, 0.395, 19.698], [5.972, 5.683, 20.182], [7.427, 7.425, 16.643], [9.378, 0.271, 22.779], [4.666, 8.874, 15.412], [6.382, 4.074, 12.67], [7.87, 0.381, 16.971], [6.139, 5.475, 16.628], [6.895, 7.527, 20.231], [5.956, 1.478, 12.478], [8.83, 5.072, 14.378], [0.735, 8.392, 14.114], [3.091, 4.946, 13.466], [0.996, 1.996, 15.579], [9.543, 2.211, 18.458], [9.437, 2.728, 13.265], [2.862, 0.047, 16.814]]}, "run_times": ["melt and quench of 2 cells with the learned potential PET-MAD, 64 runs (157 atoms): 2,016 to 4,639 s each on 4 vCPUs (AMD EPYC, Intel Xeon).", "r²SCAN relaxation, 127 runs (157 atoms): 111 to 1,214 s each on 16 vCPUs (AMD EPYC, Intel Xeon).", "HSE06 single point, 4 runs (157 atoms): 427 to 659 s each on 16 vCPUs (AMD EPYC)."]}